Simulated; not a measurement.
{"formula": "K3MnBrF6", "space_group": "P4/mbm", "property": "Bader charges", "method": {"name": "r²SCAN+U (U = 1.7 eV on Mn), with Bader's analysis of the density", "program": "our DFT code", "known_error": "In our tests on over 100 crystals, our DFT code's and VASP's mean charges of an element differed by 0.01 e in the median, and by about 0.3 e at most, in perchlorates, where our DFT code's match a calculation with all the electrons."}, "notes": ["A Bader charge is not an oxidation state: in a salt it's usually smaller, and in an alloy it also counts how the atoms share the space.", "Our own script averages the atoms' charges, and gives any maximum of the density on a bond between two like atoms of a non-metal or metalloid to those atoms.", "The remaining notes are on the crystal's structure and ground state.", "In our tests on five chlorides and bromides, the gap in r²SCAN with a U was up to 1.5 eV too narrow. We have tested no fluoride, whose gap may be several eV too narrow.", "r²SCAN+U can choose the wrong magnetic order, or give one to a crystal that really has none."], "caution": "The crystal's structure or ground state is in some doubt; see the notes after the results.", "structure": {"cell": {"a": 8.252, "c": 6.041}, "sites": [["K", "2a", 0, 0, 0], ["K", "4h", 0.1588, 0.6588, 0.5], ["Mn", "2d", 0, 0.5, 0], ["Br", "2b", 0, 0, 0.5], ["F", "4g", 0.1554, 0.6554, 0], ["F", "8k", 0.3919, 0.8919, 0.2179]], "relaxed_in": "r²SCAN+U (U = 1.7 eV on Mn)", "starting_structure": "a calculated one from the Open Quantum Materials Database"}, "values": {"mean_charges_e": {"K": 0.89, "Mn": 2.26, "Br": -0.78, "F": -0.69}, "mean_basin_volumes_Å3": {"K": 20.7, "Mn": 6.2, "Br": 39.3, "F": 16.4}}, "ground_state": {"method": "r²SCAN+U", "program": "our DFT code", "energy_above_hull_meV_per_atom": 49, "magnetic_order": "ferromagnetic", "kind_of_order_is_decided_in_this_method": false}, "notes_on_the_results": {"notes": ["The remaining notes are on the crystal's structure and ground state.", "The magnetic order is undecided, since the lowest states are too close to rank with confidence.", "The gap depends on the order: in r²SCAN+U and on the same k-points, another state, with opposed spins and no net moment, has a gap that is 0.07 eV wider."]}, "run_times": {"this_property": ["Our DFT code, r²SCAN+U single point with Bader charges (22 atoms, 150 k-points, spin-polarised): 19 s on 16 vCPUs (AMD EPYC)."]}}